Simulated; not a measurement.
{"formula": "CaAu4Si", "space_group": "Cmcm", "property": "band gap", "method": {"name": "HSE06, without phonons or spin–orbit coupling", "program": "dft", "known_error": "In our tests HSE06 closed several narrow gaps, of up to 0.3 eV, and an optical one of 0.75 eV. A zero can also be false where the real crystal has a lower symmetry."}, "structure": {"cell": {"a": 4.204, "b": 15.858, "c": 6.881}, "sites": [["Ca", "4c", 0, 0.3867, 0.25], ["Au", "4a", 0, 0, 0], ["Au", "4c", 0, 0.5737, 0.25], ["Au", "8f", 0, 0.1799, 0.0463], ["Si", "4c", 0, 0.7368, 0.25]], "relaxed_in": "r²SCAN", "starting_structure": "a calculated one from the Alexandria database"}, "values": {"band_gap_eV": 0.0, "band_gap_with_spin_orbit_eV": null}, "ground_state": {"method": "r²SCAN", "program": "dft", "energy_above_hull_meV_per_atom": 81, "band_gap_eV": 0.0, "band_gap_with_spin_orbit_eV": 0.0, "magnetic_order": "none"}, "notes_on_the_results": {"notes": ["HSE06 with spin–orbit coupling wasn't run, since so plain a metal would have no gap with it either."]}, "run_times": {"this_property": ["HSE06 single point with band energies (12 atoms, 80 k-points, bands at 10 k-points): 33 s on 16 vCPUs (AMD EPYC)."]}}